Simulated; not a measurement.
{"formula": "CsHg3F9", "space_group": "P6/mmm", "property": "relaxed structure and formation energy", "method": {"name": "r²SCAN", "program": "dft", "known_error": "On oxides and halides in our tests, it missed measured formation enthalpies by 0.07 eV per atom and volumes by 1% on average. Its competing phases and elements may have used any of our builds. Put on one zero, their energies agreed within 0.13 meV per atom in nine of ten, but about one magnetic run in fifty ended in another state."}, "notes": ["A learned potential took the relaxation's first steps, and DFT finished it. No distortion of lower symmetry was looked for, except any that an order of spins or orbitals brings, so the crystal may be unstable against one.", "The states at the Fermi level are averaged over about 0.1 eV.", "A label such as F1 counts that element's sites, in the structure's order.", "The formation energy is relative to bcc Cs, solid Hg and F₂ molecules.", "Our list of phases has no other structure of this formula, so none was compared."], "caution": "Some of these results are doubtful; see the notes after them.", "structure": {"cell": {"a": 8.21, "c": 4.295}, "sites": [["Cs", "1a", 0, 0, 0], ["Hg", "3g", 0.5, 0, 0.5], ["F", "3f", 0.5, 0, 0], ["F", "6m", 0.1953, 0.3906, 0.5]], "relaxed_in": "r²SCAN", "before_relaxation": {"source": "a calculated one from the Alexandria database", "space_group": "P6/mmm", "cell": {"a": 8.349, "c": 4.385}, "sites": [["Cs", "1a", 0, 0, 0], ["Hg", "3g", 0.5, 0, 0.5], ["F", "3f", 0.5, 0, 0], ["F", "6m", 0.1953, 0.3906, 0.5]]}}, "values": {"formation_energy_eV_per_atom": -1.622, "energy_above_hull_meV_per_atom": 37, "cohesive_energy_eV_per_atom": 2.39, "band_gap_eV": 0.0, "states_at_fermi_level_per_eV_per_atom": 0.31, "unenhanced_sommerfeld_coefficient_mJ_per_K2_per_mol_of_atoms": 0.72, "density_g_per_cm3": 6.0, "volume_Å3_per_atom": 19.29, "magnetic_order": "none", "list_of_orders": [{"order": "parallel spins", "energy_meV_per_magnetic_atom": -2.2}, {"order": "no moments", "energy_meV_per_magnetic_atom": 0}], "formation_energy_with_spin_orbit_eV_per_atom": -1.627, "band_gap_with_spin_orbit_eV": 0.0, "states_at_fermi_level_with_spin_orbit_per_eV_per_atom": 0.31, "dimensions_of_bonding": 3, "is_polar": false, "nearest_neighbours_Å": {"Hg–F": 2.15, "Cs–F": 3.51}, "neighbours": {"Cs": "12 F at 3.51 Å [6 more F at 4.11 Å]", "Hg": "6 F (2 at 2.15 and 4 at 2.19 Å) [HgF₆ octahedron, angles 79 to 101°]", "F1": "2 Hg at 2.15 Å (180° apart)", "F2": "2 Hg at 2.19 Å (139° apart) and 2 Cs at 3.51 Å"}, "lowest_mixture_of_other_formulas": [{"formula": "CsHg2F8", "space_group": "C2/m", "share_of_atoms": 0.423, "formation_energy_eV_per_atom": -1.55, "structure_is_by_analogy": true}, {"formula": "HgF2", "space_group": "Fm-3m", "share_of_atoms": 0.346, "formation_energy_eV_per_atom": -1.614, "structure_is_from": "the Materials Project"}, {"formula": "CsHgF4", "space_group": "C2/c", "share_of_atoms": 0.231, "formation_energy_eV_per_atom": -1.927, "structure_is_from": "Alexandria"}], "energy_above_that_mixture_meV_per_atom": 37}, "notes_on_the_results": {"notes": ["The values with spin–orbit coupling rest on a further run, with no atom moved. All the others leave it out. The coupling's change in the states at the Fermi level is only rough, above all near a band's edge, since its tetrahedra aren't corrected for the bands' curvature.", "The hull is built from a list of measured and predicted phases of these elements, in the same method. Most of those were relaxed by a learned potential and then loosely by DFT, which in a few left the potential's cell as it was. Where a further search of such a phase's structure and magnetic order ended lower and lowers the hull, that result counts.", "Through its 6 F, Hg shares corners with 6 Hg (Hg–F–Hg 139 to 180°). That count leaves out Cs.", "The relaxed crystal is itself among the listed phases, one from Alexandria.", "This is the lowest state found from eight collinear starts. The list's distances and energies, per Hg, are from rougher runs with fewer k-points, on the structure relaxed from parallel spins. With the two compared states relaxed and with the full k-points, the lowest of them loses its moments.", "By the formula's charges, there are holes on its Hg or its anions, which r²SCAN may spread too far. So the real crystal may have moments or a gap, as most other salts with such holes do in our calculations."]}, "run_times": {"relaxation_and_ground_state": ["The learned potential PET-MAD, first guess at the structure, which DFT may not use (13 atoms): 11 s on 4 vCPUs (Intel Xeon).", "r²SCAN single point, 7 runs (13 atoms): from 6 s (112 k-points, light settings) to 24 s (54 k-points, spin-polarised) on 4 vCPUs, summing to 94 s.", "r²SCAN single point, 4 runs (26 atoms, spin-polarised, light settings): from 7 s (4×4×4 k-mesh) to 17 s (64 k-points) on 16 vCPUs (AMD EPYC), summing to 52 s.", "r²SCAN relaxation, 7 runs (13 atoms): from 7 s (225 k-points, spin-polarised, 2 steps) to 20 s (225 k-points, spin-polarised, 5 steps) on 16 vCPUs (AMD EPYC), summing to 95 s.", "r²SCAN single point with band energies (13 atoms, 225 k-points, bands at 98 k-points): 7 s on 16 vCPUs (AMD EPYC).", "r²SCAN single point with density of states (13 atoms, 112 k-points, 896-point k-mesh for the density of states): 9 s on 16 vCPUs (AMD EPYC).", "r²SCAN+SOC single point with density of states (13 atoms, 112 k-points, 896-point k-mesh for the density of states): 61 s on 16 vCPUs (Intel Xeon).", "Together these used 67 vCPU-minutes."]}}